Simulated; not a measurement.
{"material": "amorphous Hf₀.₅La₀.₅O₁.₅N₀.₁₇ on 4H-SiC", "family": "amorphous insulators on GaN and silicon carbide", "design": {"channel": "4H-SiC", "host": "La", "guest": "Hf", "share": 0.5, "nitrogen": 0.1}, "what": "one periodic stack of amorphous Hf₀.₅La₀.₅O₁.₅N₀.₁₇ and 4H-SiC(0001), with two interfaces", "formula": "Hf17La17C120H24N7O61Si120", "method": "Quenched from the melt with the learned potential PET-MAD, and partly relaxed in r²SCAN with the channel's inner planes held. The barriers use this stack's line-up, HSE06 edges for the channel, and dielectric-dependent PBE0 edges for the vibrating glass. The channel is two mirrored halves, whose backs are capped with hydrogen and face each other across a gap.", "check_against_measurements": {"summary": "Barriers for holes were compared with 18 photoemission values from three groups, mostly of simple oxides on GaN. A change of insulator within one group's values was 0.63 eV off, against 1.03 eV for predicting no change, but among the metal oxides alone it was hardly better than predicting no change. Barriers for electrons failed the same check (1.6 eV off, no better than no change), and oxynitrides, the interface's own dipole and the other properties are unchecked.", "properties": {"barrier for holes": {"bar": "missed, with an error in a change of 0.63 eV, where 0.5 was allowed and predicting no change gives 1.03", "least_change_taken_as_resolved": "0.65 eV"}}, "failed": {"barrier for electrons": "an error in a change of 1.63 eV, against a bar of 0.50 and 1.60 for predicting no change"}}, "known_limit": "Against 12 measured cases on GaN and SiC, ten of this method's conduction edges were within about 0.8 eV, as often high as low. MgO's was about 3 eV too low, and that of an oxide of Al and Ti 1.5 eV too high. So a change in the barrier for electrons between insulators was no better than predicting none.", "caveats": ["By our own rule, a cell is partly crystallised if its cations' strongest Bragg peak is over half a perfect crystal's. Glassy ones have 0.15 to 0.4 of it, and some lie between.", "The hybrid's gaps of these glasses can miss those of real films by about 2 eV either way. Silica's is 9.9 eV against a measured 8.9 (Afanas'ev and Stesmans, 2000), and MgO's barriers on GaN are 2.3 eV for holes and 0.1 for electrons, against a measured 1.2 and 2.8 (Supardan and colleagues, 2019)."], "against_photoemission": "This very pair wasn't compared. In the check's Al₂Hf₂O₇ on 4H-SiC, the insulator's conduction edge over the channel's valence edge is 0.24 eV below one group's measured value, and the barrier for holes is 1.01 eV above one group's measured value. In the check's HfO₂ on 4H-SiC, the insulator's conduction edge over the channel's valence edge is 0.23 eV above one group's measured value, and the barrier for holes is 0.57 eV above one group's measured value. Nitrogen moves the valence edge, and this design may miss by another amount.", "quench_ps": 13.8, "partly_crystallised": false, "strongest_bragg_peak_of_the_cations": 0.451, "barriers_ev": {"electrons": 1.021, "holes": 0.759}, "r2scan_gap_at_one_k_point_ev": 0.957, "largest_force_left_ev_angstrom": 0.049, "structure_from_learned_potential": {"lattice_angstrom": [[9.228, 5.328, 0.0], [-9.228, 5.328, 0.0], [0.0, 0.0, 45.7]], "sites_fractional": [["Si", 0.9988, 0.4946, 0.5982], ["Si", 0.1679, 0.8325, 0.5967], ["Si", 0.0103, 0.0021, 0.6005], ["Si", 0.1704, 0.3342, 0.6001], ["Si", 0.3303, 0.6665, 0.5998], ["Si", 0.3367, 0.1675, 0.5992], ["Si", 0.5093, 0.5062, 0.6014], ["Si", 0.672, 0.8361, 0.5998], ["Si", 0.5004, 0.9979, 0.6019], ["Si", 0.672, 0.3388, 0.6014], ["Si", 0.8401, 0.6722, 0.5982], ["Si", 0.837, 0.1652, 0.6007], ["C", 0.165, 0.6637, 0.585], ["C", 0.3366, 0.0003, 0.5858], ["C", 0.1712, 0.1692, 0.5859], ["C", 0.3381, 0.5022, 0.5874], ["C", 0.501, 0.8326, 0.5868], ["C", 0.504, 0.3364, 0.587], ["C", 0.6708, 0.6694, 0.5857], ["C", 0.8403, 0.0015, 0.5868], ["C", 0.6691, 0.1673, 0.588], ["C", 0.8362, 0.5015, 0.5856], ["C", 0.0047, 0.837, 0.5845], ["C", 0.0021, 0.3308, 0.5858], ["Si", 0.1662, 0.6658, 0.544], ["Si", 0.3344, 0.0004, 0.5445], ["Si", 0.1671, 0.167, 0.5446], ["Si", 0.3346, 0.5004, 0.5452], ["Si", 0.5001, 0.8333, 0.5451], ["Si", 0.5008, 0.3342, 0.5451], ["Si", 0.6667, 0.6669, 0.5445], ["Si", 0.8348, 0.0004, 0.545], ["Si", 0.6669, 0.1667, 0.5456], ["Si", 0.8334, 0.4998, 0.5444], ["Si", 0.0005, 0.8343, 0.5438], ["Si", 0.0, 0.3324, 0.5445], ["C", 0.1667, 0.5, 0.5309], ["C", 0.3333, 0.8333, 0.5309], ["C", 0.1667, 1.0, 0.5309], ["C", 0.3333, 0.3333, 0.5309], ["C", 0.5, 0.6667, 0.5309], ["C", 0.5, 0.1667, 0.5309], ["C", 0.6667, 0.5, 0.5309], ["C", 0.8333, 0.8333, 0.5309], ["C", 0.6667, 1.0, 0.5309], ["C", 0.8333, 0.3333, 0.5309], ["C", 0.0, 0.6667, 0.5309], ["C", 0.0, 0.1667, 0.5309], ["Si", 0.1667, 0.5, 0.4895], ["Si", 0.3333, 0.8333, 0.4895], ["Si", 0.1667, 1.0, 0.4895], ["Si", 0.3333, 0.3333, 0.4895], ["Si", 0.5, 0.6667, 0.4895], ["Si", 0.5, 0.1667, 0.4895], ["Si", 0.6667, 0.5, 0.4895], ["Si", 0.8333, 0.8333, 0.4895], ["Si", 0.6667, 1.0, 0.4895], ["Si", 0.8333, 0.3333, 0.4895], ["Si", 0.0, 0.6667, 0.4895], ["Si", 0.0, 0.1667, 0.4895], ["C", 0.1667, 0.6667, 0.4757], ["C", 0.3333, 0.0, 0.4757], ["C", 0.1667, 0.1667, 0.4757], ["C", 0.3333, 0.5, 0.4757], ["C", 0.5, 0.8333, 0.4757], ["C", 0.5, 0.3333, 0.4757], ["C", 0.6667, 0.6667, 0.4757], ["C", 0.8333, 0.0, 0.4757], ["C", 0.6667, 0.1667, 0.4757], ["C", 0.8333, 0.5, 0.4757], ["C", 0.0, 0.8333, 0.4757], ["C", 0.0, 0.3333, 0.4757], ["Si", 0.1667, 0.6667, 0.4344], ["Si", 0.3333, 0.0, 0.4344], ["Si", 0.1667, 0.1667, 0.4344], ["Si", 0.3333, 0.5, 0.4344], ["Si", 0.5, 0.8333, 0.4344], ["Si", 0.5, 0.3333, 0.4344], ["Si", 0.6667, 0.6667, 0.4344], ["Si", 0.8333, 0.0, 0.4344], ["Si", 0.6667, 0.1667, 0.4344], ["Si", 0.8333, 0.5, 0.4344], ["Si", 0.0, 0.8333, 0.4344], ["Si", 0.0, 0.3333, 0.4344], ["C", 1.0, 0.5, 0.4207], ["C", 0.1667, 0.8333, 0.4207], ["C", 0.0, 0.0, 0.4207], ["C", 0.1667, 0.3333, 0.4207], ["C", 0.3333, 0.6667, 0.4207], ["C", 0.3333, 0.1667, 0.4207], ["C", 0.5, 0.5, 0.4207], ["C", 0.6667, 0.8333, 0.4207], ["C", 0.5, 1.0, 0.4207], ["C", 0.6667, 0.3333, 0.4207], ["C", 0.8333, 0.6667, 0.4207], ["C", 0.8333, 0.1667, 0.4207], ["Si", 1.0, 0.5, 0.3793], ["Si", 0.1667, 0.8333, 0.3793], ["Si", 0.0, 0.0, 0.3793], ["Si", 0.1667, 0.3333, 0.3793], ["Si", 0.3333, 0.6667, 0.3793], ["Si", 0.3333, 0.1667, 0.3793], ["Si", 0.5, 0.5, 0.3793], ["Si", 0.6667, 0.8333, 0.3793], ["Si", 0.5, 1.0, 0.3793], ["Si", 0.6667, 0.3333, 0.3793], ["Si", 0.8333, 0.6667, 0.3793], ["Si", 0.8333, 0.1667, 0.3793], ["C", 0.1667, 0.6667, 0.3655], ["C", 0.3333, 0.0, 0.3655], ["C", 0.1667, 0.1667, 0.3655], ["C", 0.3333, 0.5, 0.3655], ["C", 0.5, 0.8333, 0.3655], ["C", 0.5, 0.3333, 0.3655], ["C", 0.6667, 0.6667, 0.3655], ["C", 0.8333, 0.0, 0.3655], ["C", 0.6667, 0.1667, 0.3655], ["C", 0.8333, 0.5, 0.3655], ["C", 0.0, 0.8333, 0.3655], ["C", 0.0, 0.3333, 0.3655], ["H", 0.1667, 0.6667, 0.3421], ["H", 0.3333, 0.0, 0.3421], ["H", 0.1667, 0.1667, 0.3421], ["H", 0.3333, 0.5, 0.3421], ["H", 0.5, 0.8333, 0.3421], ["H", 0.5, 0.3333, 0.3421], ["H", 0.6667, 0.6667, 0.3421], ["H", 0.8333, 0.0, 0.3421], ["H", 0.6667, 0.1667, 0.3421], ["H", 0.8333, 0.5, 0.3421], ["H", 0.0, 0.8333, 0.3421], ["H", 0.0, 0.3333, 0.3421], ["Si", 0.9978, 0.5018, 0.0073], ["Si", 0.163, 0.8339, 0.9984], ["Si", 0.0017, 0.0035, 0.9991], ["Si", 0.1704, 0.335, 0.9999], ["Si", 0.3349, 0.6647, 0.9979], ["Si", 0.3272, 0.1637, 0.9983], ["Si", 0.4994, 0.5007, 0.0005], ["Si", 0.666, 0.8311, 0.0004], ["Si", 0.4969, 0.9949, 0.9991], ["Si", 0.6615, 0.3323, 0.9984], ["Si", 0.8318, 0.6689, 0.9989], ["Si", 0.8301, 0.1637, 0.0076], ["C", 0.1669, 0.6675, 0.0125], ["C", 0.3314, 0.998, 0.0129], ["C", 0.1654, 0.1677, 0.014], ["C", 0.3325, 0.5008, 0.014], ["C", 0.4985, 0.8313, 0.0135], ["C", 0.4972, 0.3305, 0.0134], ["C", 0.6668, 0.6663, 0.0142], ["C", 0.8338, 0.9996, 0.0143], ["C", 0.664, 0.166, 0.0128], ["C", 0.8294, 0.4986, 0.0131], ["C", 0.9989, 0.8349, 0.013], ["C", 0.999, 0.3334, 0.0133], ["Si", 0.1676, 0.6679, 0.0553], ["Si", 0.3325, 0.9997, 0.0544], ["Si", 0.1675, 0.1669, 0.0549], ["Si", 0.334, 0.5004, 0.055], ["Si", 0.4991, 0.8322, 0.0547], ["Si", 0.499, 0.3325, 0.0546], ["Si", 0.6665, 0.6665, 0.0551], ["Si", 0.8335, 0.9992, 0.056], ["Si", 0.665, 0.1662, 0.0555], ["Si", 0.8318, 0.5001, 0.0556], ["Si", 0.0003, 0.8343, 0.0546], ["Si", 0.0006, 0.3333, 0.0564], ["C", 0.1667, 0.5, 0.0688], ["C", 0.3333, 0.8333, 0.0688], ["C", 0.1667, 1.0, 0.0688], ["C", 0.3333, 0.3333, 0.0688], ["C", 0.5, 0.6667, 0.0688], ["C", 0.5, 0.1667, 0.0688], ["C", 0.6667, 0.5, 0.0688], ["C", 0.8333, 0.8333, 0.0688], ["C", 0.6667, 1.0, 0.0688], ["C", 0.8333, 0.3333, 0.0688], ["C", 0.0, 0.6667, 0.0688], ["C", 0.0, 0.1667, 0.0688], ["Si", 0.1667, 0.5, 0.1102], ["Si", 0.3333, 0.8333, 0.1102], ["Si", 0.1667, 1.0, 0.1102], ["Si", 0.3333, 0.3333, 0.1102], ["Si", 0.5, 0.6667, 0.1102], ["Si", 0.5, 0.1667, 0.1102], ["Si", 0.6667, 0.5, 0.1102], ["Si", 0.8333, 0.8333, 0.1102], ["Si", 0.6667, 1.0, 0.1102], ["Si", 0.8333, 0.3333, 0.1102], ["Si", 0.0, 0.6667, 0.1102], ["Si", 0.0, 0.1667, 0.1102], ["C", 0.1667, 0.6667, 0.124], ["C", 0.3333, 0.0, 0.124], ["C", 0.1667, 0.1667, 0.124], ["C", 0.3333, 0.5, 0.124], ["C", 0.5, 0.8333, 0.124], ["C", 0.5, 0.3333, 0.124], ["C", 0.6667, 0.6667, 0.124], ["C", 0.8333, 0.0, 0.124], ["C", 0.6667, 0.1667, 0.124], ["C", 0.8333, 0.5, 0.124], ["C", 0.0, 0.8333, 0.124], ["C", 0.0, 0.3333, 0.124], ["Si", 0.1667, 0.6667, 0.1653], ["Si", 0.3333, 0.0, 0.1653], ["Si", 0.1667, 0.1667, 0.1653], ["Si", 0.3333, 0.5, 0.1653], ["Si", 0.5, 0.8333, 0.1653], ["Si", 0.5, 0.3333, 0.1653], ["Si", 0.6667, 0.6667, 0.1653], ["Si", 0.8333, 0.0, 0.1653], ["Si", 0.6667, 0.1667, 0.1653], ["Si", 0.8333, 0.5, 0.1653], ["Si", 0.0, 0.8333, 0.1653], ["Si", 0.0, 0.3333, 0.1653], ["C", 1.0, 0.5, 0.1789], ["C", 0.1667, 0.8333, 0.1789], ["C", 0.0, 0.0, 0.1789], ["C", 0.1667, 0.3333, 0.1789], ["C", 0.3333, 0.6667, 0.1789], ["C", 0.3333, 0.1667, 0.1789], ["C", 0.5, 0.5, 0.1789], ["C", 0.6667, 0.8333, 0.1789], ["C", 0.5, 1.0, 0.1789], ["C", 0.6667, 0.3333, 0.1789], ["C", 0.8333, 0.6667, 0.1789], ["C", 0.8333, 0.1667, 0.1789], ["Si", 1.0, 0.5, 0.2204], ["Si", 0.1667, 0.8333, 0.2204], ["Si", 0.0, 0.0, 0.2204], ["Si", 0.1667, 0.3333, 0.2204], ["Si", 0.3333, 0.6667, 0.2204], ["Si", 0.3333, 0.1667, 0.2204], ["Si", 0.5, 0.5, 0.2204], ["Si", 0.6667, 0.8333, 0.2204], ["Si", 0.5, 1.0, 0.2204], ["Si", 0.6667, 0.3333, 0.2204], ["Si", 0.8333, 0.6667, 0.2204], ["Si", 0.8333, 0.1667, 0.2204], ["C", 0.1667, 0.6667, 0.2342], ["C", 0.3333, 0.0, 0.2342], ["C", 0.1667, 0.1667, 0.2342], ["C", 0.3333, 0.5, 0.2342], ["C", 0.5, 0.8333, 0.2342], ["C", 0.5, 0.3333, 0.2342], ["C", 0.6667, 0.6667, 0.2342], ["C", 0.8333, 0.0, 0.2342], ["C", 0.6667, 0.1667, 0.2342], ["C", 0.8333, 0.5, 0.2342], ["C", 0.0, 0.8333, 0.2342], ["C", 0.0, 0.3333, 0.2342], ["H", 0.1667, 0.6667, 0.2576], ["H", 0.3333, 0.0, 0.2576], ["H", 0.1667, 0.1667, 0.2576], ["H", 0.3333, 0.5, 0.2576], ["H", 0.5, 0.8333, 0.2576], ["H", 0.5, 0.3333, 0.2576], ["H", 0.6667, 0.6667, 0.2576], ["H", 0.8333, 0.0, 0.2576], ["H", 0.6667, 0.1667, 0.2576], ["H", 0.8333, 0.5, 0.2576], ["H", 0.0, 0.8333, 0.2576], ["H", 0.0, 0.3333, 0.2576], ["O", 0.8513, 0.6865, 0.6333], ["O", 0.8104, 0.8399, 0.7942], ["O", 0.304, 0.6649, 0.6356], ["La", 0.594, 0.8602, 0.9241], ["La", 0.3433, 0.8882, 0.8672], ["O", 0.8904, 0.735, 0.7474], ["O", 0.6821, 0.3588, 0.6368], ["O", 0.4602, 0.9554, 0.8206], ["O", 0.162, 0.831, 0.9626], ["O", 0.1643, 0.5117, 0.6847], ["N", 0.9539, 0.7529, 0.8651], ["O", 0.0277, 0.2904, 0.9151], ["O", 0.9591, 0.5318, 0.9056], ["Hf", 0.0805, 0.9774, 0.8643], ["O", 0.7657, 0.3522, 0.8572], ["O", 0.1585, 0.3369, 0.9649], ["O", 0.6001, 0.3901, 0.6902], ["O", 0.65, 0.6117, 0.8333], ["La", 0.4779, 0.4767, 0.8747], ["Hf", 0.9997, 0.3139, 0.6651], ["O", 0.6806, 0.8459, 0.6353], ["La", 0.5001, 0.7521, 0.67], ["La", 0.6049, 0.1707, 0.6737], ["O", 0.8488, 0.167, 0.6372], ["O", 0.2416, 0.8303, 0.6877], ["Hf", 0.1255, 0.1777, 0.9342], ["N", 0.0071, 0.0386, 0.9001], ["O", 0.1797, 0.9237, 0.7506], ["Hf", 0.9848, 0.5348, 0.8603], ["La", 0.6062, 0.3824, 0.7407], ["O", 0.788, 0.376, 0.7645], ["Hf", 0.0033, 0.9266, 0.7715], ["Hf", 0.4839, 0.3418, 0.9394], ["Hf", 0.734, 0.568, 0.6669], ["O", 0.3387, 0.1317, 0.6907], ["N", 0.0836, 0.3445, 0.7528], ["N", 0.5487, 0.3117, 0.8004], ["O", 0.484, 0.1652, 0.9145], ["N", 0.919, 0.5568, 0.8175], ["O", 0.9872, 0.0845, 0.8421], ["O", 0.4583, 0.6457, 0.8975], ["La", 0.3362, 0.07, 0.8022], ["O", 0.6825, 0.8414, 0.9658], ["O", 0.501, 0.9963, 0.9636], ["Hf", 0.1349, 0.2078, 0.735], ["O", 0.4928, 0.9897, 0.6375], ["O", 0.0244, 0.3587, 0.855], ["O", 0.9445, 0.6153, 0.6849], ["Hf", 0.2003, 0.9855, 0.6641], ["O", 0.1616, 0.8228, 0.6332], ["Hf", 0.7582, 0.3503, 0.8095], ["La", 0.8032, 0.1873, 0.7433], ["O", 0.3306, 0.159, 0.6351], ["O", 0.6308, 0.46, 0.9076], ["O", 0.0694, 0.8951, 0.8114], ["La", 0.6726, 0.7725, 0.7404], ["N", 0.3124, 0.1565, 0.9608], ["O", 0.3176, 0.3329, 0.9137], ["O", 0.1677, 0.3334, 0.636], ["O", 0.9984, 0.4803, 0.6349], ["O", 0.6244, 0.957, 0.6977], ["La", 0.4127, 0.9095, 0.7341], ["O", 0.7263, 0.0669, 0.888], ["O", 0.655, 0.3313, 0.963], ["O", 0.1975, 0.6494, 0.8683], ["O", 0.3312, 0.6618, 0.9628], ["O", 0.5454, 0.5519, 0.7648], ["O", 0.1651, 0.1483, 0.7768], ["La", 0.2194, 0.5498, 0.9187], ["O", 0.3296, 0.4088, 0.8259], ["O", 0.9263, 0.0215, 0.7412], ["O", 0.8458, 0.2796, 0.6935], ["Hf", 0.8734, 0.7142, 0.8241], ["O", 0.4977, 0.4978, 0.9653], ["La", 0.9537, 0.7444, 0.9217], ["Hf", 0.3357, 0.9891, 0.9366], ["O", 0.8356, 0.6615, 0.9642], ["O", 0.2851, 0.0701, 0.8499], ["Hf", 0.1266, 0.6559, 0.6605], ["Hf", 0.2208, 0.5237, 0.7273], ["La", 0.3563, 0.3426, 0.6716], ["O", 0.0671, 0.2026, 0.6902], ["O", 0.1885, 0.9302, 0.9031], ["Hf", 0.5111, 0.4758, 0.8042], ["O", 0.0346, 0.0006, 0.6364], ["O", 0.818, 0.195, 0.8032], ["O", 0.3797, 0.8461, 0.9146], ["O", 0.6169, 0.9424, 0.7649], ["Hf", 0.9365, 0.1653, 0.8794], ["La", 0.6744, 0.9551, 0.8126], ["La", 0.8599, 0.9522, 0.6738], ["O", 0.0013, 0.0174, 0.9639], ["Hf", 0.0467, 0.758, 0.7209], ["O", 0.3177, 0.3852, 0.7205], ["La", 0.7317, 0.3007, 0.9066], ["La", 0.0892, 0.2965, 0.8097], ["N", 0.6947, 0.7056, 0.69], ["O", 0.5284, 0.5204, 0.6377], ["O", 0.5661, 0.1532, 0.7306], ["O", 0.4223, 0.6935, 0.7246], ["O", 0.0416, 0.9126, 0.6935], ["O", 0.153, 0.661, 0.7374]]}, "structure_after_r2scan": {"lattice_angstrom": [[9.228, 5.328, 0.0], [-9.228, 5.328, 0.0], [0.0, 0.0, 45.7]], "sites_fractional": [["Si", 0.9976, 0.495, 0.5981], ["Si", 0.1661, 0.832, 0.5967], ["Si", 0.0086, 0.0015, 0.6001], ["Si", 0.1692, 0.3341, 0.5999], ["Si", 0.3291, 0.6664, 0.5996], ["Si", 0.3351, 0.1673, 0.599], ["Si", 0.5071, 0.5054, 0.6011], ["Si", 0.6705, 0.8358, 0.5996], ["Si", 0.4994, 0.998, 0.6017], ["Si", 0.6704, 0.3384, 0.6011], ["Si", 0.838, 0.6713, 0.598], ["Si", 0.836, 0.1652, 0.6005], ["C", 0.164, 0.6639, 0.5849], ["C", 0.3352, 1.0, 0.5858], ["C", 0.1698, 0.169, 0.5857], ["C", 0.3367, 0.5021, 0.5872], ["C", 0.5, 0.8327, 0.5867], ["C", 0.5025, 0.3358, 0.5868], ["C", 0.6693, 0.669, 0.5856], ["C", 0.8389, 0.0013, 0.5866], ["C", 0.6682, 0.1672, 0.5879], ["C", 0.835, 0.5013, 0.5855], ["C", 0.003, 0.8361, 0.5845], ["C", 0.0011, 0.3312, 0.5857], ["Si", 0.166, 0.6658, 0.544], ["Si", 0.3341, 0.0002, 0.5446], ["Si", 0.1669, 0.167, 0.5446], ["Si", 0.3344, 0.5004, 0.5452], ["Si", 0.4998, 0.8331, 0.5451], ["Si", 0.5005, 0.334, 0.5452], ["Si", 0.6665, 0.6667, 0.5446], ["Si", 0.8347, 0.0004, 0.545], ["Si", 0.6667, 0.1666, 0.5456], ["Si", 0.8333, 0.4998, 0.5445], ["Si", 0.0003, 0.8341, 0.5439], ["Si", 0.9999, 0.3324, 0.5445], ["C", 0.1667, 0.5, 0.5309], ["C", 0.3333, 0.8333, 0.5309], ["C", 0.1667, 1.0, 0.5309], ["C", 0.3333, 0.3333, 0.5309], ["C", 0.5, 0.6667, 0.5309], ["C", 0.5, 0.1667, 0.5309], ["C", 0.6667, 0.5, 0.5309], ["C", 0.8333, 0.8333, 0.5309], ["C", 0.6667, 1.0, 0.5309], ["C", 0.8333, 0.3333, 0.5309], ["C", 0.0, 0.6667, 0.5309], ["C", 0.0, 0.1667, 0.5309], ["Si", 0.1667, 0.5, 0.4895], ["Si", 0.3333, 0.8333, 0.4895], ["Si", 0.1667, 1.0, 0.4895], ["Si", 0.3333, 0.3333, 0.4895], ["Si", 0.5, 0.6667, 0.4895], ["Si", 0.5, 0.1667, 0.4895], ["Si", 0.6667, 0.5, 0.4895], ["Si", 0.8333, 0.8333, 0.4895], ["Si", 0.6667, 1.0, 0.4895], ["Si", 0.8333, 0.3333, 0.4895], ["Si", 0.0, 0.6667, 0.4895], ["Si", 0.0, 0.1667, 0.4895], ["C", 0.1667, 0.6667, 0.4757], ["C", 0.3333, 0.0, 0.4757], ["C", 0.1667, 0.1667, 0.4757], ["C", 0.3333, 0.5, 0.4757], ["C", 0.5, 0.8333, 0.4757], ["C", 0.5, 0.3333, 0.4757], ["C", 0.6667, 0.6667, 0.4757], ["C", 0.8333, 0.0, 0.4757], ["C", 0.6667, 0.1667, 0.4757], ["C", 0.8333, 0.5, 0.4757], ["C", 0.0, 0.8333, 0.4757], ["C", 0.0, 0.3333, 0.4757], ["Si", 0.1667, 0.6667, 0.4344], ["Si", 0.3333, 0.0, 0.4344], ["Si", 0.1667, 0.1667, 0.4344], ["Si", 0.3333, 0.5, 0.4344], ["Si", 0.5, 0.8333, 0.4344], ["Si", 0.5, 0.3333, 0.4344], ["Si", 0.6667, 0.6667, 0.4344], ["Si", 0.8333, 0.0, 0.4344], ["Si", 0.6667, 0.1667, 0.4344], ["Si", 0.8333, 0.5, 0.4344], ["Si", 0.0, 0.8333, 0.4344], ["Si", 0.0, 0.3333, 0.4344], ["C", 1.0, 0.5, 0.4207], ["C", 0.1667, 0.8333, 0.4207], ["C", 0.0, 0.0, 0.4207], ["C", 0.1667, 0.3333, 0.4207], ["C", 0.3333, 0.6667, 0.4207], ["C", 0.3333, 0.1667, 0.4207], ["C", 0.5, 0.5, 0.4207], ["C", 0.6667, 0.8333, 0.4207], ["C", 0.5, 1.0, 0.4207], ["C", 0.6667, 0.3333, 0.4207], ["C", 0.8333, 0.6667, 0.4207], ["C", 0.8333, 0.1667, 0.4207], ["Si", 1.0, 0.5, 0.3793], ["Si", 0.1667, 0.8333, 0.3793], ["Si", 0.0, 0.0, 0.3793], ["Si", 0.1667, 0.3333, 0.3793], ["Si", 0.3333, 0.6667, 0.3793], ["Si", 0.3333, 0.1667, 0.3793], ["Si", 0.5, 0.5, 0.3793], ["Si", 0.6667, 0.8333, 0.3793], ["Si", 0.5, 1.0, 0.3793], ["Si", 0.6667, 0.3333, 0.3793], ["Si", 0.8333, 0.6667, 0.3793], ["Si", 0.8333, 0.1667, 0.3793], ["C", 0.1667, 0.6667, 0.3655], ["C", 0.3333, 0.0, 0.3655], ["C", 0.1667, 0.1667, 0.3655], ["C", 0.3333, 0.5, 0.3655], ["C", 0.5, 0.8333, 0.3655], ["C", 0.5, 0.3333, 0.3655], ["C", 0.6667, 0.6667, 0.3655], ["C", 0.8333, 0.0, 0.3655], ["C", 0.6667, 0.1667, 0.3655], ["C", 0.8333, 0.5, 0.3655], ["C", 0.0, 0.8333, 0.3655], ["C", 0.0, 0.3333, 0.3655], ["H", 0.1667, 0.6667, 0.3421], ["H", 0.3333, 0.0, 0.3421], ["H", 0.1667, 0.1667, 0.3421], ["H", 0.3333, 0.5, 0.3421], ["H", 0.5, 0.8333, 0.3421], ["H", 0.5, 0.3333, 0.3421], ["H", 0.6667, 0.6667, 0.3421], ["H", 0.8333, 0.0, 0.3421], ["H", 0.6667, 0.1667, 0.3421], ["H", 0.8333, 0.5, 0.3421], ["H", 0.0, 0.8333, 0.3421], ["H", 0.0, 0.3333, 0.3421], ["Si", 0.9967, 0.5012, 0.0075], ["Si", 0.1612, 0.8326, 0.9984], ["Si", 0.0008, 0.0023, 0.9986], ["Si", 0.168, 0.3337, 0.9999], ["Si", 0.3331, 0.6635, 0.9975], ["Si", 0.3259, 0.1637, 0.9982], ["Si", 0.4981, 0.5001, 0.0002], ["Si", 0.665, 0.8305, 0.9997], ["Si", 0.4955, 0.9941, 0.9988], ["Si", 0.6605, 0.3321, 0.9982], ["Si", 0.8306, 0.6674, 0.9988], ["Si", 0.8291, 0.1633, 0.0077], ["C", 0.1658, 0.6667, 0.0128], ["C", 0.3304, 0.9976, 0.0128], ["C", 0.1637, 0.1667, 0.0141], ["C", 0.3311, 0.4998, 0.0138], ["C", 0.4976, 0.8306, 0.0132], ["C", 0.4965, 0.3307, 0.0134], ["C", 0.6656, 0.6658, 0.014], ["C", 0.8329, 0.9991, 0.014], ["C", 0.6628, 0.1654, 0.0128], ["C", 0.8285, 0.4976, 0.0134], ["C", 0.9975, 0.834, 0.0131], ["C", 0.9978, 0.3329, 0.014], ["Si", 0.1674, 0.6678, 0.0552], ["Si", 0.3322, 0.9995, 0.0542], ["Si", 0.1673, 0.1666, 0.0547], ["Si", 0.3339, 0.5001, 0.0547], ["Si", 0.4989, 0.8317, 0.0544], ["Si", 0.4988, 0.3324, 0.0544], ["Si", 0.6662, 0.6665, 0.0547], ["Si", 0.8333, 0.999, 0.0557], ["Si", 0.6647, 0.1659, 0.0554], ["Si", 0.8316, 0.4999, 0.0555], ["Si", 0.0, 0.8344, 0.0543], ["Si", 0.0003, 0.3332, 0.0566], ["C", 0.1667, 0.5, 0.0688], ["C", 0.3333, 0.8333, 0.0688], ["C", 0.1667, 1.0, 0.0688], ["C", 0.3333, 0.3333, 0.0688], ["C", 0.5, 0.6667, 0.0688], ["C", 0.5, 0.1667, 0.0688], ["C", 0.6667, 0.5, 0.0688], ["C", 0.8333, 0.8333, 0.0688], ["C", 0.6667, 1.0, 0.0688], ["C", 0.8333, 0.3333, 0.0688], ["C", 0.0, 0.6667, 0.0688], ["C", 0.0, 0.1667, 0.0688], ["Si", 0.1667, 0.5, 0.1102], ["Si", 0.3333, 0.8333, 0.1102], ["Si", 0.1667, 1.0, 0.1102], ["Si", 0.3333, 0.3333, 0.1102], ["Si", 0.5, 0.6667, 0.1102], ["Si", 0.5, 0.1667, 0.1102], ["Si", 0.6667, 0.5, 0.1102], ["Si", 0.8333, 0.8333, 0.1102], ["Si", 0.6667, 1.0, 0.1102], ["Si", 0.8333, 0.3333, 0.1102], ["Si", 0.0, 0.6667, 0.1102], ["Si", 0.0, 0.1667, 0.1102], ["C", 0.1667, 0.6667, 0.124], ["C", 0.3333, 0.0, 0.124], ["C", 0.1667, 0.1667, 0.124], ["C", 0.3333, 0.5, 0.124], ["C", 0.5, 0.8333, 0.124], ["C", 0.5, 0.3333, 0.124], ["C", 0.6667, 0.6667, 0.124], ["C", 0.8333, 0.0, 0.124], ["C", 0.6667, 0.1667, 0.124], ["C", 0.8333, 0.5, 0.124], ["C", 0.0, 0.8333, 0.124], ["C", 0.0, 0.3333, 0.124], ["Si", 0.1667, 0.6667, 0.1653], ["Si", 0.3333, 0.0, 0.1653], ["Si", 0.1667, 0.1667, 0.1653], ["Si", 0.3333, 0.5, 0.1653], ["Si", 0.5, 0.8333, 0.1653], ["Si", 0.5, 0.3333, 0.1653], ["Si", 0.6667, 0.6667, 0.1653], ["Si", 0.8333, 0.0, 0.1653], ["Si", 0.6667, 0.1667, 0.1653], ["Si", 0.8333, 0.5, 0.1653], ["Si", 0.0, 0.8333, 0.1653], ["Si", 0.0, 0.3333, 0.1653], ["C", 1.0, 0.5, 0.1789], ["C", 0.1667, 0.8333, 0.1789], ["C", 0.0, 0.0, 0.1789], ["C", 0.1667, 0.3333, 0.1789], ["C", 0.3333, 0.6667, 0.1789], ["C", 0.3333, 0.1667, 0.1789], ["C", 0.5, 0.5, 0.1789], ["C", 0.6667, 0.8333, 0.1789], ["C", 0.5, 1.0, 0.1789], ["C", 0.6667, 0.3333, 0.1789], ["C", 0.8333, 0.6667, 0.1789], ["C", 0.8333, 0.1667, 0.1789], ["Si", 1.0, 0.5, 0.2204], ["Si", 0.1667, 0.8333, 0.2204], ["Si", 0.0, 0.0, 0.2204], ["Si", 0.1667, 0.3333, 0.2204], ["Si", 0.3333, 0.6667, 0.2204], ["Si", 0.3333, 0.1667, 0.2204], ["Si", 0.5, 0.5, 0.2204], ["Si", 0.6667, 0.8333, 0.2204], ["Si", 0.5, 1.0, 0.2204], ["Si", 0.6667, 0.3333, 0.2204], ["Si", 0.8333, 0.6667, 0.2204], ["Si", 0.8333, 0.1667, 0.2204], ["C", 0.1667, 0.6667, 0.2342], ["C", 0.3333, 0.0, 0.2342], ["C", 0.1667, 0.1667, 0.2342], ["C", 0.3333, 0.5, 0.2342], ["C", 0.5, 0.8333, 0.2342], ["C", 0.5, 0.3333, 0.2342], ["C", 0.6667, 0.6667, 0.2342], ["C", 0.8333, 0.0, 0.2342], ["C", 0.6667, 0.1667, 0.2342], ["C", 0.8333, 0.5, 0.2342], ["C", 0.0, 0.8333, 0.2342], ["C", 0.0, 0.3333, 0.2342], ["H", 0.1667, 0.6667, 0.2576], ["H", 0.3333, 0.0, 0.2576], ["H", 0.1667, 0.1667, 0.2576], ["H", 0.3333, 0.5, 0.2576], ["H", 0.5, 0.8333, 0.2576], ["H", 0.5, 0.3333, 0.2576], ["H", 0.6667, 0.6667, 0.2576], ["H", 0.8333, 0.0, 0.2576], ["H", 0.6667, 0.1667, 0.2576], ["H", 0.8333, 0.5, 0.2576], ["H", 0.0, 0.8333, 0.2576], ["H", 0.0, 0.3333, 0.2576], ["O", 0.8478, 0.6839, 0.6331], ["O", 0.8008, 0.8444, 0.7936], ["O", 0.302, 0.6656, 0.6353], ["La", 0.582, 0.8617, 0.9248], ["La", 0.348, 0.9045, 0.8672], ["O", 0.8849, 0.739, 0.7473], ["O", 0.6798, 0.3577, 0.6365], ["O", 0.4555, 0.965, 0.8204], ["O", 0.1588, 0.8295, 0.9627], ["O", 0.1644, 0.5138, 0.6846], ["N", 0.9443, 0.759, 0.8657], ["O", 0.0214, 0.2941, 0.9153], ["O", 0.9597, 0.545, 0.9056], ["Hf", 0.0734, 0.9828, 0.8641], ["O", 0.7609, 0.3587, 0.8573], ["O", 0.147, 0.3323, 0.9652], ["O", 0.5954, 0.3924, 0.6899], ["O", 0.6389, 0.6216, 0.834], ["La", 0.4682, 0.4769, 0.8747], ["Hf", 0.9987, 0.3163, 0.6648], ["O", 0.6779, 0.8464, 0.635], ["La", 0.4956, 0.7579, 0.6696], ["La", 0.6027, 0.1738, 0.6734], ["O", 0.8488, 0.1676, 0.637], ["O", 0.24, 0.8319, 0.6873], ["Hf", 0.1206, 0.1806, 0.9336], ["N", 0.9951, 0.041, 0.8999], ["O", 0.1734, 0.9275, 0.7505], ["Hf", 0.9783, 0.5469, 0.8599], ["La", 0.5902, 0.3857, 0.7403], ["O", 0.7763, 0.3837, 0.7644], ["Hf", 0.9963, 0.9298, 0.7714], ["Hf", 0.4809, 0.3409, 0.9391], ["Hf", 0.7303, 0.5706, 0.667], ["O", 0.338, 0.1312, 0.6903], ["N", 0.078, 0.3492, 0.7528], ["N", 0.5401, 0.3218, 0.8004], ["O", 0.4825, 0.1635, 0.9146], ["N", 0.9072, 0.5658, 0.8174], ["O", 0.9777, 0.0904, 0.8422], ["O", 0.4495, 0.6483, 0.8975], ["La", 0.3288, 0.0791, 0.8021], ["O", 0.6838, 0.8425, 0.9651], ["O", 0.4982, 0.9955, 0.9634], ["Hf", 0.1294, 0.2129, 0.7352], ["O", 0.4913, 0.9901, 0.6374], ["O", 0.0189, 0.3684, 0.8559], ["O", 0.9414, 0.6171, 0.685], ["Hf", 0.1982, 0.9851, 0.6637], ["O", 0.1581, 0.8215, 0.633], ["Hf", 0.7493, 0.3586, 0.8088], ["La", 0.7956, 0.1938, 0.7431], ["O", 0.3287, 0.1596, 0.6349], ["O", 0.6237, 0.4612, 0.9073], ["O", 0.059, 0.9038, 0.8124], ["La", 0.6672, 0.7795, 0.7398], ["N", 0.3102, 0.1575, 0.961], ["O", 0.3128, 0.3267, 0.9134], ["O", 0.1665, 0.3342, 0.6358], ["O", 0.9972, 0.4822, 0.6347], ["O", 0.6238, 0.9636, 0.6974], ["La", 0.405, 0.9152, 0.7336], ["O", 0.7169, 0.0702, 0.889], ["O", 0.6538, 0.33, 0.9628], ["O", 0.1925, 0.6654, 0.8662], ["O", 0.3272, 0.6612, 0.9625], ["O", 0.5342, 0.5592, 0.7649], ["O", 0.1597, 0.152, 0.7767], ["La", 0.2088, 0.5617, 0.9168], ["O", 0.3218, 0.4171, 0.8257], ["O", 0.9208, 0.0265, 0.7414], ["O", 0.8448, 0.2818, 0.6929], ["Hf", 0.8622, 0.7226, 0.8248], ["O", 0.4954, 0.4966, 0.9651], ["La", 0.9463, 0.7582, 0.9221], ["Hf", 0.3289, 0.9905, 0.9369], ["O", 0.8331, 0.6556, 0.9642], ["O", 0.2803, 0.0765, 0.8503], ["Hf", 0.1235, 0.6562, 0.6606], ["Hf", 0.218, 0.5296, 0.7274], ["La", 0.3499, 0.341, 0.6712], ["O", 0.0662, 0.2043, 0.6898], ["O", 0.1831, 0.9427, 0.904], ["Hf", 0.5035, 0.4868, 0.8043], ["O", 0.0323, 0.0002, 0.636], ["O", 0.8123, 0.2046, 0.8028], ["O", 0.3638, 0.8414, 0.9151], ["O", 0.609, 0.9477, 0.7643], ["Hf", 0.9276, 0.1698, 0.8795], ["La", 0.669, 0.9621, 0.8117], ["La", 0.8582, 0.9557, 0.6732], ["O", 0.0015, 0.0132, 0.9633], ["Hf", 0.0397, 0.7597, 0.7208], ["O", 0.3151, 0.3862, 0.7208], ["La", 0.7316, 0.3084, 0.9063], ["La", 0.0802, 0.3027, 0.8096], ["N", 0.6912, 0.709, 0.6897], ["O", 0.5233, 0.5183, 0.6375], ["O", 0.5593, 0.1581, 0.7307], ["O", 0.4177, 0.6994, 0.7236], ["O", 0.0391, 0.9135, 0.693], ["O", 0.1487, 0.6645, 0.7372]]}, "definitions": "The barrier for holes is the channel's valence edge less the insulator's, and that for electrons is the insulator's conduction edge less the channel's. By our own rule, the glass's valence edge passes over one filled level for every 20 anions, which in oxides usually puts it 0.2 to 0.7 eV under the highest, and with nitrogen can put it further. Its conduction edge passes over up to as many empty levels that are spread over fewer than ten atoms.", "run_times": ["r²SCAN and HSE06 on the channel's crystal (8 atoms): 8 s on 16 vCPUs (Intel Xeon).", "melt, quench and vibrations of the glass with PET-MAD, 6 runs (96 atoms): 1,494 to 1,946 s each on 4 vCPUs (AMD EPYC).", "r²SCAN relaxation of the glass in the DFT code, 6 runs (96 atoms): 214 to 1,687 s each on 16 vCPUs (Intel Xeon).", "levels of the glass in the DFT code, once with HSE06 and twice with dielectric-dependent PBE0, 6 runs (96 atoms): 735 to 1,010 s each on 16 vCPUs (Intel Xeon).", "melt and quench of the insulator on the channel with PET-MAD, 10 runs (270 atoms): 525 to 1,299 s each on 16 vCPUs (AMD EPYC, Intel Xeon).", "r²SCAN relaxation of the stack in the DFT code, 10 runs (366 atoms): 244 to 863 s each on 16 vCPUs (Intel Xeon)."]}